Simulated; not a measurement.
{"what": "The passage of one Ti atom through monolayer 1H-MoS₂ with a vacancy of one Mo and all its six S neighbours.", "series": ["Metals through monolayer 1H-MoS₂ with a vacancy of one Mo and all its six S neighbours (the metal changes)", "Ti through openings in monolayer 1H-MoS₂ (the opening changes)"], "method": "Plane-wave PAW DFT in our DFT code, with a smooth cutoff about 450 eV, Gaussian smearing of 0.01 eV, a dipole correction and a search for lower electronic states at each minimum and top. Structures, and every value that names no other method, are from r²SCAN+rVV10 on Γ alone, at its own lattice constant. The values of HSE06+rVV10, rev-vdW-DF2, RPBE are single points at those structures, and not their own minima or saddles. HSE06's rVV10 has our DFT code's own fitted damping. RPBE has no dispersion. Each value under energies includes the change that r²SCAN+rVV10 gave on a Γ-centred 3×3 k-mesh. The periodic cell is neutral, with one guest, and the sheet free-standing, with no substrate, metal film or field. Energies are static, with no zero-point or thermal terms, and with collinear spin and no spin–orbit coupling.", "search": "The learned potential PET-MAD-S 1.6 proposed the structures: it dropped the atom on up to ten spots of each face (or of one, where they're alike) and put it at 16 random places in the sheet, all within 3.8 Å of the defect's middle, and relaxed 10 ways through, of which 2 had their minima relaxed in DFT. The minima and tops given here were then relaxed in r²SCAN+rVV10, with every atom free and the cell fixed, the tops by a climbing elastic band. The atom was also dropped into the widest channel in r²SCAN+rVV10 itself. The path is the lowest over all those hops, which may be joined through copies by symmetry. Hops that looked far lower than the highest weren't climbed. No path was tried on which the atom stays behind in place of one of the sheet's, so a lower route may exist. The landings and the path were chosen on the coarser k-mesh. In choosing the deepest minimum, three more within 0.15 eV of the lowest were also compared on the finer one.", "lab_check": "The barriers are unchecked, as we found no measured one for a metal's passage through a known opening. Against related measurements, mostly on supported sheets or bulk crystals, r²SCAN+rVV10 missed two of our marks. Taking a top under the free atom's energy plus 0.3 eV as passable, it gave 4 of 5 reported outcomes (3 of them inferred with DFT's help), but not the only one that was blocked, Au at bilayer silica. For K on graphene it gave a binding 46% (0.46 eV) stronger, and a height just over 7% lower, than those on graphite, against marks of 25% and 7%. It met our marks on 6 bond lengths in graphene's holes (1.2% off on average; 4 are EXAFS fits of N-doped carbon powders) and on adatoms' sites and magnetism (5 of 6 right, but not Co's site).", "known_errors": "The search can miss a lower path or minimum. A second one, with other random starts and twice the effort, moved 5 of 58 random cases' barriers by over 0.1 eV: one down by 0.4 eV (53%), and four up by 8 to 14%. Another learned potential led DFT to a barrier over 0.1 eV lower in 2 of 27 (by 4 to 5%), and to such a deeper minimum in 1 of 28 (by 7% of its binding). Cells about twice as large moved 10 barriers by 0.05 eV on average (1.5% of their mean, but 45% of the smallest), and their binding energies by up to 7%, though the cases that depend most on the k-mesh weren't among them. In 4 cases VASP, on the same structures, differed by up to 0.02 eV in the barrier (at most 8%) and up to 0.13 eV in the binding energy (29% of that one).", "definitions": "A minimum counts if the guest has pulled none of the sheet's atoms from its place and lies within 4.6 Å of the defect's axis, or else only where no other was found. A landing is the lowest such one that an atom dropped from that side relaxed into, which can lie within the sheet, or at which the proposed paths stopped at over 2.1 Å from the middle on that side, if the way from there has the same top. A barrier is the path's top over that landing, so it leaves out the energy to get away again afterwards. The binding energy is the free atom's and the empty sheet's, less that of the deepest minimum that counts, which needn't lie on the path. A height is over the sheet's middle plane, as that lies about the atom. The solid metal is hcp Ti.", "doubts": ["Some of these results are doubtful; see the notes after them."], "empty_sheet": {"cell": "Mo26S48", "unstrained_lattice_constant_A": 3.172, "faces_are_alike": true, "widest_straight_channel_radius_to_the_nuclei_A": 3.09, "cell_moment_muB": {"r²SCAN+rVV10": 6.0, "HSE06+rVV10": 6.0, "rev-vdW-DF2": 6.0, "RPBE": 6.0}, "highest_filled_and_lowest_empty_level_from_the_upper_vacuum_eV": {"r²SCAN+rVV10": [-5.71, -5.42], "HSE06+rVV10": [-6.04, -5.33]}, "about": "This is the lowest form that was found from starts near the plain cut. One whose atoms have hopped to other sites could be lower.", "largest_move_as_the_opening_relaxed_A": 0.31}, "free_atom_moment_muB": {"r²SCAN+rVV10": 4.0, "HSE06+rVV10": 2.0, "rev-vdW-DF2": 3.47, "RPBE": 3.67}, "outcome": "A negative barrier means that those single points put the top's structure under the landing's, so that they show no barrier at that structure. In r²SCAN+rVV10 the cell's moment is 2 μB at the upper landing and 0 at the top, so the barrier assumes that the spin changes freely on the way. In r²SCAN+rVV10 the opening holds the atom 4.4 eV more tightly than the perfect sheet does, so getting away costs more than passing.", "energies": {"barrier_from_above_eV": {"r²SCAN+rVV10": 0.24, "HSE06+rVV10": -0.23, "rev-vdW-DF2": 0.22, "RPBE": 0.38}, "binding_energy_eV": {"r²SCAN+rVV10": 6.88, "HSE06+rVV10": 6.16, "rev-vdW-DF2": 7.45, "RPBE": 6.97}, "top_over_the_free_atom_eV": {"r²SCAN+rVV10": -6.64, "HSE06+rVV10": -6.39, "rev-vdW-DF2": -7.23, "RPBE": -6.6}, "deepest_minimum_over_the_solid_metal_eV": {"r²SCAN+rVV10": -2.0}, "top_over_the_solid_metal_eV": {"r²SCAN+rVV10": -1.77}, "deepest_minimum_over_an_adatom_on_the_perfect_sheet_eV": {"r²SCAN+rVV10": -4.43, "HSE06+rVV10": -3.94, "rev-vdW-DF2": -4.73, "RPBE": -4.89}, "top_over_an_adatom_on_the_perfect_sheet_eV": {"r²SCAN+rVV10": -4.2, "HSE06+rVV10": -4.17, "rev-vdW-DF2": -4.51, "RPBE": -4.51}}, "agreement": {"barrier_from_above": "The 4 functionals span 0.61 eV (254% of r²SCAN+rVV10's value), and differ in sign.", "binding_energy": "The 4 functionals span 1.29 eV (19% of r²SCAN+rVV10's value), and agree on the sign.", "top_over_the_free_atom": "The 4 functionals span 0.84 eV (13% of r²SCAN+rVV10's value), and agree on the sign."}, "landing_from_above": {"height_A": 0.71, "nearest_neighbours_A": {"S": [2.41, 2.43], "Mo": [2.89, 2.89, 2.99, 3.0, 3.19, 3.2]}, "guest_hirshfeld_moment_muB": 0.23, "guest_bader_charge_e": 1.39, "sheet_bonds_opened": ["Mo–S from 2.51 to 3.67 Å", "Mo–S from 2.51 to 3.70 Å"], "largest_move_of_a_sheet_atom_A": 1.16, "cell_moment_muB": {"r²SCAN+rVV10": 2.0, "HSE06+rVV10": 2.0, "rev-vdW-DF2": 2.0, "RPBE": 2.0}, "highest_filled_and_lowest_empty_level_from_the_upper_vacuum_eV": {"r²SCAN+rVV10": [-5.83, -5.68], "HSE06+rVV10": [-6.07, -5.57]}}, "top_of_the_path": {"height_A": -0.54, "nearest_neighbours_A": {"Mo": [2.89, 2.89, 3.04, 3.04, 3.17, 3.17]}, "guest_hirshfeld_moment_muB": 0.89, "guest_bader_charge_e": 1.13, "largest_move_of_a_sheet_atom_A": 0.16, "cell_moment_muB": {"r²SCAN+rVV10": 0.0, "HSE06+rVV10": 0.0, "rev-vdW-DF2": 2.0, "RPBE": 0.0}, "highest_filled_and_lowest_empty_level_from_the_upper_vacuum_eV": {"r²SCAN+rVV10": [-5.93, -5.58], "HSE06+rVV10": [-6.24, -5.29]}, "energy_of_bending_the_sheet_alone_eV": 0.36}, "path": {"about": "From above to below, in r²SCAN+rVV10, without the finer mesh. Energies count from the landing from above, and the images' include the smearing's entropy.", "steps": [{"minimum_eV": 0.0, "height_A": 0.71, "nearest_neighbours_A": {"S": [2.41, 2.43], "Mo": [2.89, 2.89, 2.99, 3.0, 3.19, 3.2]}}, {"hop": "climbed", "top_eV": 0.27, "images_height_A": [0.71, 0.73, -0.54, -0.69, -0.71], "images_eV": [0.0, 0.24, 0.28, 0.1, 0.0], "images_cell_moment_muB": [2.0, 2.0, 2.0, 2.0, 2.0]}, {"minimum_eV": 0.0, "height_A": -0.71, "nearest_neighbours_A": {"S": [2.41, 2.43], "Mo": [2.89, 2.89, 2.99, 3.0, 3.19, 3.2]}}], "crosses_this_far_from_the_axis_A": 0.2, "higher_paths_tops_eV": [0.47]}, "structures": {"about": "Cartesian positions in Å, from r²SCAN+rVV10, of the guest and of 24 of the sheet's atoms about its way.", "cell": [[14.276, 8.242, 0.0], [-14.276, 8.242, 0.0], [0.0, 0.0, 17.0]], "empty": ["Mo 3.09 -0.19 0.00", "S 4.68 -0.92 1.57", "S 4.68 -0.92 -1.57", "S -2.93 1.67 1.52", "S -2.93 1.67 -1.52", "Mo -1.41 2.75 0.00", "S -1.55 4.52 1.56", "S -1.55 4.52 -1.56", "Mo 1.41 2.75 0.00", "S 2.93 1.67 1.52", "S 2.93 1.67 -1.52", "S 1.55 4.52 1.56", "S 1.55 4.52 -1.56", "Mo -1.73 -2.60 0.00", "S 0.00 -3.36 1.51", "S 0.00 -3.36 -1.51", "Mo 1.73 -2.60 0.00", "S 3.16 -3.60 1.57", "S 3.16 -3.60 -1.57", "S -3.16 -3.60 1.57", "S -3.16 -3.60 -1.57", "S -4.68 -0.92 1.57", "S -4.68 -0.92 -1.56", "Mo -3.09 -0.19 0.00"], "landing_from_above": ["Ti 0.13 -0.07 0.75", "Mo 2.91 -0.20 -0.02", "S 4.61 -0.87 1.53", "S 4.65 -0.92 -1.55", "S -2.81 1.62 1.54", "S -2.94 1.69 -1.59", "Mo -1.36 2.64 -0.06", "S -1.53 4.44 1.51", "S -1.53 4.48 -1.58", "Mo 1.27 2.59 -0.01", "S 1.96 1.12 1.80", "S 2.91 1.67 -1.47", "S 1.55 4.39 1.52", "S 1.54 4.44 -1.56", "Mo -1.61 -2.39 0.00", "S 0.02 -2.24 1.81", "S 0.00 -3.35 -1.47", "Mo 1.63 -2.42 -0.01", "S 3.06 -3.56 1.53", "S 3.12 -3.56 -1.55", "S -3.03 -3.54 1.53", "S -3.07 -3.55 -1.55", "S -4.61 -0.90 1.52", "S -4.64 -0.92 -1.58", "Mo -2.96 -0.15 -0.05"], "top_of_the_path": ["Ti 0.13 -0.08 -0.53", "Mo 2.97 -0.13 0.02", "S 4.64 -0.90 1.56", "S 4.62 -0.90 -1.53", "S -2.96 1.71 1.55", "S -2.88 1.66 -1.55", "Mo -1.39 2.64 0.03", "S -1.55 4.47 1.56", "S -1.54 4.45 -1.53", "Mo 1.40 2.64 0.03", "S 2.96 1.70 1.56", "S 2.86 1.64 -1.57", "S 1.55 4.47 1.56", "S 1.54 4.45 -1.53", "Mo -1.59 -2.53 0.03", "S 0.01 -3.41 1.56", "S 0.01 -3.30 -1.57", "Mo 1.60 -2.51 0.02", "S 3.10 -3.57 1.56", "S 3.09 -3.55 -1.53", "S -3.09 -3.58 1.56", "S -3.08 -3.56 -1.53", "S -4.64 -0.89 1.56", "S -4.62 -0.89 -1.53", "Mo -2.99 -0.11 0.03"]}, "notes_on_the_results": {"doubts": ["The top is a crossing of two electronic states, and not a smooth saddle. Other functionals would put that crossing elsewhere, so their single points there are probably too low."]}, "run_times": ["relaxation with r²SCAN+rVV10 in our DFT code (3 atoms): 6 s on 8 vCPUs (AMD EPYC).", "starting structures, relaxed by the learned potential PET-MAD-S 1.6 (74 atoms): 49 s on 4 vCPUs (AMD EPYC).", "r²SCAN+rVV10 relaxations in our DFT code, with searches for lower electronic states, 25 runs (74 to 75 atoms): 299 to 1,547 s each on 16 vCPUs (AMD EPYC).", "a search for resting places and paths, by the learned potential PET-MAD-S 1.6 (75 atoms): 420 s on 8 vCPUs (AMD EPYC).", "r²SCAN+rVV10 climbing elastic band in our DFT code, with a search for lower electronic states at its top, 5 runs (75 atoms): 996 to 2,823 s each on 16 vCPUs (AMD EPYC).", "single points in our DFT code, with searches for lower electronic states, by r²SCAN+rVV10, rev-vdW-DF2, RPBE, 7 runs (1 to 75 atoms): 459 to 1,618 s each on 16 vCPUs (AMD EPYC, Intel Xeon 6975P-C).", "HSE06+rVV10 single point in our DFT code, started from r²SCAN+rVV10's, with searches for lower electronic states, 3 runs (74 to 75 atoms): 64 to 161 s each on one H200.", "single points in our DFT code, with searches for lower electronic states, by r²SCAN+rVV10 (74 atoms): 522 s on 16 vCPUs (AMD EPYC).", "HSE06+rVV10 single point in our DFT code, started from r²SCAN+rVV10's, with searches for lower electronic states (1 atoms): 15 s on one H100.", "r²SCAN+rVV10 single points of the free atom in our DFT code, from 2 starts of its spin, with searches for lower electronic states (1 atoms): 104 s on 8 vCPUs (AMD EPYC).", "rev-vdW-DF2 single points of the free atom in our DFT code, from 2 starts of its spin, with searches for lower electronic states (1 atoms): 72 s on 8 vCPUs (AMD EPYC).", "RPBE single points of the free atom in our DFT code, from 2 starts of its spin, with searches for lower electronic states (1 atoms): 42 s on 8 vCPUs (AMD EPYC).", "HSE06+rVV10 single points of the free atom in our DFT code, from 2 starts of its spin, with searches for lower electronic states (1 atoms): 213 s on 8 vCPUs (AMD EPYC).", "r²SCAN+rVV10 relaxation of the solid metal in our DFT code (2 atoms): 10 s on 8 vCPUs (AMD EPYC)."]}